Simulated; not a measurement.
{"series": "H that leaves one passivated site, to end in a nearby bond (at H111, a dangling bond on Si, backed by three Si) in a stack of HfO₂ on Si(001), by the charge", "what_changes": "the charge", "about": "These values are gathered from the members' own records, and the series may have further members that aren't given here. A pair of members is compared in the methods that have both. The methods disagree on it if two put it in opposite orders, each by more than any stated margin, and it's otherwise too close to tell if one is within that margin. Signs are counted likewise. A percentage is null where the mean size is within the margin. Agreement between methods doesn't show that they're right.", "quantities": [{"quantity": "the reverse barrier, in eV", "methods_and_checks": [{"for": ["no added charge"], "about": "Plane-wave PAW DFT, with waves that fade out about a cutoff of 510 eV and end at 561, the one k-point (¼, ¼, ¼) and 0.01 eV of Gaussian smearing. A learned potential proposed each route, and r²SCAN and HSE06 each relaxed its ends and its elastic band, unless a member's note says otherwise. The other hybrids are single points on HSE06's path, and the other functionals on r²SCAN's. Each member has its own lowest route, so the partner atoms can differ, as well as what the series changes. A route has a start and an end. Each is this route's own local minimum, with the reactants or the products side by side, and their lowest form can lie well under it. Against 10 measured activation energies of H₂'s reaction with dangling bonds and of the H's loss, with zero-point terms, HSE06 was 0.35 eV off on average (16% of their size). That missed our marks, but beat predicting no change between like cases. The others' mean misses were: HISS 0.36 eV (17%), r²SCAN 0.39 eV (18%). At the Si and Ge of a channel, its barriers counted from H₂ in the gas were on average 0.33 eV too low (21%), and its energies to free an H atom 0.48 eV too high (18%). Some of the measured barriers count from H₂ dissolved in the oxide, which could move that first error by 0.1 eV (6%) either way. Those are all in Si, SiGe, SiC or SiO₂, and no other material's, passivant's or step's energy was checked."}, {"for": ["+1"], "about": "Plane-wave PAW DFT, with waves that fade out about a cutoff of 510 eV and end at 561, the one k-point (¼, ¼, ¼) and 0.01 eV of Gaussian smearing. A learned potential proposed each route, and r²SCAN and HSE06 each relaxed its ends and its elastic band, unless a member's note says otherwise. The other hybrids are single points on HSE06's path, and the other functionals on r²SCAN's. Each member has its own lowest route, so the partner atoms can differ, as well as what the series changes. A route has a start and an end. Each is this route's own local minimum, with the reactants or the products side by side, and their lowest form can lie well under it. Against 10 measured activation energies of H₂'s reaction with dangling bonds and of the H's loss, with zero-point terms, HSE06 was 0.35 eV off on average (16% of their size). That missed our marks, but beat predicting no change between like cases. The others' mean misses were: HISS 0.36 eV (17%), r²SCAN 0.39 eV (18%). At the Si and Ge of a channel, its barriers counted from H₂ in the gas were on average 0.33 eV too low (21%), and its energies to free an H atom 0.48 eV too high (18%). Some of the measured barriers count from H₂ dissolved in the oxide, which could move that first error by 0.1 eV (6%) either way. Those are all in Si, SiGe, SiC or SiO₂, and no other material's, passivant's or step's energy was checked. For HfO₂ on Si(001), the HSE06 barrier for holes from Si into amorphous HfO₂, as a mean over its interfaces, is 0.20 eV (8%) under the median of 6 laboratories' measurements, which span 0.6 eV. For HfO₂ on Si(001), the HSE06 barrier for electrons from the valence edge of Si into amorphous HfO₂, as a mean over its interfaces, is 0.07 eV (2%) under one laboratory's measurement. "}], "members": [{"member": "no added charge", "note": "It breaks Si96–Si99 and Si100–H238. It forms Si96–H238 and Si99–H238. In r²SCAN another route's end, with the products placed otherwise, lies 0.35 eV under this one's, so the barrier from there is that much higher.", "HSE06": 0.57, "HISS": 0.69, "r²SCAN": 0.54, "RPBE": 0.46}, {"member": "+1", "note": "It breaks Si92–Si103 and Si100–H238. It forms Si92–H238 and Si103–H238.", "HSE06": 0.97, "HISS": 1.12, "r²SCAN": 0.93}], "agreement": {"margin": 0.05, "all methods": {"on_each_member's_sign": {"agree": 2, "disagree": 0}, "on_each_pair's_order": {"agree": 1, "disagree": 0}}, "HISS against HSE06": {"on_each_member's_sign": {"agree": 2, "disagree": 0}, "on_each_pair's_order": {"agree": 1, "disagree": 0}, "mean_difference": 0.135, "mean_absolute_difference_as_percent_of_the_mean_size": 17.5, "mean_absolute_difference_in_changes_between_members_as_percent_of_their_mean_size": 7.5}, "r²SCAN against HSE06": {"on_each_member's_sign": {"agree": 2, "disagree": 0}, "on_each_pair's_order": {"agree": 1, "disagree": 0}, "mean_difference": -0.035, "mean_absolute_difference_as_percent_of_the_mean_size": 4.5, "mean_absolute_difference_in_changes_between_members_as_percent_of_their_mean_size": 2.5}}}, {"quantity": "the top's height over the separated reactants, with the site neutral, any molecule in the gas and any carrier at the band edge of Si, in eV", "methods_and_checks": [{"for": ["no added charge"], "about": "Plane-wave PAW DFT, with waves that fade out about a cutoff of 510 eV and end at 561, the one k-point (¼, ¼, ¼) and 0.01 eV of Gaussian smearing. A learned potential proposed each route, and r²SCAN and HSE06 each relaxed its ends and its elastic band, unless a member's note says otherwise. The other hybrids are single points on HSE06's path, and the other functionals on r²SCAN's. Each member has its own lowest route, so the partner atoms can differ, as well as what the series changes. A route has a start and an end. Each is this route's own local minimum, with the reactants or the products side by side, and their lowest form can lie well under it. Against 10 measured activation energies of H₂'s reaction with dangling bonds and of the H's loss, with zero-point terms, HSE06 was 0.35 eV off on average (16% of their size). That missed our marks, but beat predicting no change between like cases. The others' mean misses were: HISS 0.36 eV (17%), r²SCAN 0.39 eV (18%). At the Si and Ge of a channel, its barriers counted from H₂ in the gas were on average 0.33 eV too low (21%), and its energies to free an H atom 0.48 eV too high (18%). Some of the measured barriers count from H₂ dissolved in the oxide, which could move that first error by 0.1 eV (6%) either way. Those are all in Si, SiGe, SiC or SiO₂, and no other material's, passivant's or step's energy was checked."}, {"for": ["+1"], "about": "Plane-wave PAW DFT, with waves that fade out about a cutoff of 510 eV and end at 561, the one k-point (¼, ¼, ¼) and 0.01 eV of Gaussian smearing. A learned potential proposed each route, and r²SCAN and HSE06 each relaxed its ends and its elastic band, unless a member's note says otherwise. The other hybrids are single points on HSE06's path, and the other functionals on r²SCAN's. Each member has its own lowest route, so the partner atoms can differ, as well as what the series changes. A route has a start and an end. Each is this route's own local minimum, with the reactants or the products side by side, and their lowest form can lie well under it. Against 10 measured activation energies of H₂'s reaction with dangling bonds and of the H's loss, with zero-point terms, HSE06 was 0.35 eV off on average (16% of their size). That missed our marks, but beat predicting no change between like cases. The others' mean misses were: HISS 0.36 eV (17%), r²SCAN 0.39 eV (18%). At the Si and Ge of a channel, its barriers counted from H₂ in the gas were on average 0.33 eV too low (21%), and its energies to free an H atom 0.48 eV too high (18%). Some of the measured barriers count from H₂ dissolved in the oxide, which could move that first error by 0.1 eV (6%) either way. Those are all in Si, SiGe, SiC or SiO₂, and no other material's, passivant's or step's energy was checked. For HfO₂ on Si(001), the HSE06 barrier for holes from Si into amorphous HfO₂, as a mean over its interfaces, is 0.20 eV (8%) under the median of 6 laboratories' measurements, which span 0.6 eV. For HfO₂ on Si(001), the HSE06 barrier for electrons from the valence edge of Si into amorphous HfO₂, as a mean over its interfaces, is 0.07 eV (2%) under one laboratory's measurement. "}], "members": [{"member": "no added charge", "note": "It breaks Si96–Si99 and Si100–H238. It forms Si96–H238 and Si99–H238. In r²SCAN another route's end, with the products placed otherwise, lies 0.35 eV under this one's, so the barrier from there is that much higher.", "HSE06": 2.4, "HISS": 2.67, "r²SCAN": 2.29, "RPBE": 2.15}, {"member": "+1", "note": "It breaks Si92–Si103 and Si100–H238. It forms Si92–H238 and Si103–H238.", "HSE06": 2.16, "HISS": 2.15, "r²SCAN": 2.27}], "agreement": {"margin": 0.05, "all methods": {"on_each_member's_sign": {"agree": 2, "disagree": 0}, "on_each_pair's_order": {"agree": 0, "disagree": 0, "too_close_to_tell": 1}}, "HISS against HSE06": {"on_each_member's_sign": {"agree": 2, "disagree": 0}, "on_each_pair's_order": {"agree": 1, "disagree": 0}, "mean_difference": 0.13, "mean_absolute_difference_as_percent_of_the_mean_size": 6.1, "mean_absolute_difference_in_changes_between_members_as_percent_of_their_mean_size": 116.7}, "r²SCAN against HSE06": {"on_each_member's_sign": {"agree": 2, "disagree": 0}, "on_each_pair's_order": {"agree": 0, "disagree": 0, "too_close_to_tell": 1}, "mean_difference": 0.0, "mean_absolute_difference_as_percent_of_the_mean_size": 4.8, "mean_absolute_difference_in_changes_between_members_as_percent_of_their_mean_size": 91.7}}}]}